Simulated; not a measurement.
{"formula": "LaLu0.5Sc0.5O3", "space_group": "Pnma", "property": "random alloy", "of": {"alloy": "LaLu1-xScxO3", "x": 0.5}, "method": {"name": "r²SCAN on a special quasirandom cell of 120 atoms, at 0 K and without the entropy of mixing; the gap is HSE06's without spin–orbit coupling, self-consistent on one k-point, plus what a dense mesh adds in the end members, and with degenerate band edges averaged", "program": "The DFT code, and icet 4.0 for the arrangement", "known_error": "In our tests on crystals other than halides to which it gave 4 to 6 eV, HSE06 missed 14 measured band gaps by 0.4 eV on average, nearly always too narrow, and 28 edges of absorption by as much, either way; in 15 alloys, mostly of tetrahedral semiconductors, its bowing was 0.2 eV off on average."}, "notes": ["A point with no name holds a band edge of an end member, and in the alloy may lie on a valley's slope.", "The distances are means over each shared site's 6 nearest atoms.", "Coordinates of k are in the reciprocal axes of the conventional cell."], "structure": {"cell": {"a": 5.91, "b": 8.234, "c": 5.748}, "sites": [["La", "4c", 0.0474, 0.25, 0.4873], [{"Lu": 0.5, "Sc": 0.5}, "4a", 0, 0, 0], ["O", "4c", 0.4582, 0.25, 0.6095], ["O", "8d", 0.1998, 0.5581, 0.699]], "relaxed_in": "r²SCAN", "starting_structure": "one between the relaxed LaLuO3 and LaScO3, both begun in the structure of LaLuO3, which is a calculated one from the Materials Project"}, "values": {"band_gap_eV": 5.96, "band_gap_with_spin_orbit_eV": 5.73, "gap_type": "direct", "valence_top_at": "Γ", "conduction_bottom_at": "Γ", "gaps_to_the_conduction_edge_at_other_points_eV": {"near k = (0.05, 0.04, 0.25)": 6.01, "zone-boundary point k = (0.5, 0, 0.5)": 6.39}, "bowing_at_this_x_eV": 0.6, "bowing_with_spin_orbit_eV": 1.08, "end_members_gaps_in_this_structure_eV": {"LaLuO3": 6.32, "LaScO3": 5.85}, "mixing_energy_meV_per_atom": 7.6, "interaction_parameter_eV_per_shared_site": 0.152, "formation_energy_eV_per_atom": -3.8, "density_g_per_cm3": 7.05, "volume_Å3_per_atom": 13.99, "volume_above_vegards_law_percent": 0.1, "mean_nearest_neighbour_distances_Å": {"Lu–O": 2.2, "Sc–O": 2.12}}, "ground_state": {"method": "r²SCAN", "program": "dft", "energy_above_hull_meV_per_atom": 8}, "notes_on_the_results": {"notes": ["The gap with spin–orbit coupling is HSE06's, less the 0.23 eV that the coupling takes from r²SCAN's gap in this cell.", "The structure is the supercell's average, in LaLuO3's symmetry, and the atoms lie up to 0.11 Å from its sites. A learned potential took the relaxation's first steps, and DFT finished it.", "The formation energy is relative to double hcp La, hcp Lu (ferromagnetic in r²SCAN, unlike the real metal; the moments lower that metal by about 25 meV per Lu atom), hcp Sc (ferromagnetic in r²SCAN, unlike the real metal; the moments lower that metal by about 40 meV per Sc atom) and O₂ molecules."]}, "run_times": {"this_property": ["r²SCAN single point, 2 runs (20 atoms): 12 s (36 k-points, spin-polarised) and 17 s (144 k-points) on 4 vCPUs (AMD EPYC).", "r²SCAN relaxation (20 atoms, 36 k-points, 6 steps): 9 s on 16 vCPUs (AMD EPYC).", "r²SCAN single point with band energies (20 atoms, 36 k-points, bands at 72 k-points): 15 s on 16 vCPUs (AMD EPYC).", "r²SCAN single point with band energies (20 atoms, 36 k-points, bands at 4 k-points): 35 s on 4 vCPUs (Intel Xeon).", "The learned potential PET-MAD, first guess at the structure, which DFT may not use (20 atoms): 19 s on 4 vCPUs (AMD EPYC).", "r²SCAN single point, 4 runs (20 atoms): from 16 s (36 k-points, spin-polarised) to 25 s (48 k-points) on 4 vCPUs (AMD EPYC), summing to 82 s.", "r²SCAN relaxation (20 atoms, 36 k-points, 5 steps): 16 s on 4 vCPUs (AMD EPYC).", "r²SCAN relaxation (120 atoms, 2×2×2 k-mesh, 5 steps): 2.5 min on 16 vCPUs (AMD EPYC).", "r²SCAN single point with band energies, 2 runs: 9 s (20 atoms, 36 k-points, bands at 72 k-points) and 65 s (120 atoms, 1 k-point, bands at 7 k-points) on 16 vCPUs (AMD EPYC).", "r²SCAN single point with band energies, 4 runs (20 atoms): from 7 s (6 k-points, bands at 4 k-points) to 15 s (36 k-points, bands at 19 k-points) on 4 vCPUs (AMD EPYC), summing to 43 s.", "The learned potential PET-MAD, relaxations of the shaken end members, with the choice of their supercell (120 atoms): 88 s on 4 vCPUs (AMD EPYC).", "HSE06 single point with band energies, 4 runs (20 atoms, bands at 4 k-points): from 21 s (24 k-points) to 32 s (6 k-points) on 16 vCPUs (AMD EPYC), summing to 1.8 min.", "icet and the learned potential PET-MAD, search for a special quasirandom structure, and its relaxation to start DFT from (120 atoms): 1.8 min on 4 vCPUs (AMD EPYC).", "r²SCAN+SOC single point with band energies, 2 runs (20 atoms, 6 k-points, bands at 4 k-points): 22 to 25 s each on 4 vCPUs (AMD EPYC).", "r²SCAN+SOC single point with band energies (120 atoms, 1 k-point, bands at 1 k-point): 1.7 min on 16 vCPUs (AMD EPYC).", "HSE06 single point with unfolded bands (120 atoms, 1 k-point, bands at 4 k-points): 70 min on 16 vCPUs (AMD EPYC).", "Together these used 21 vCPU-hours.", "Its runs, timed or not, include those on its pure end members."]}}